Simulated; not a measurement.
{"formula": "Er2Be2GeO7", "space_group": "P-42_1m", "property": "dielectric response", "method": {"name": "r²SCAN perturbation theory, at 0 K", "program": "our DFT code", "known_error": "In our tests against measurements, in r²SCAN, electronic permittivities of main-group and closed-shell compounds were typically 4% too high (65 crystals), and static ones under 20 were 4% off (85, mostly measured at room temperature); in oxides with 4f in the core, three electronic ones were within 7% and four static ones under 30 were 1 to 22% off."}, "notes": ["The indices and the reflectance, at normal incidence, hold well below the gap and above the vibrations, and the polarisability is by Clausius and Mossotti's relation. A single permittivity is a mean over directions, and the single index and the reflectance follow from the mean electronic permittivity. The principal indices are listed lowest first, and the birefringence is their spread.", "Tensors have x along a and y in the plane of a and b, and a Born tensor is that of the atom at its site's listed position, with a row for each direction of the field. An element's sites are numbered in the structure's order.", "The listed frequencies are harmonic, at Γ and transverse, with each degenerate set given once. Stability away from Γ wasn't calculated.", "The static permittivity is for a cell that keeps its shape, so it leaves out any part from a piezoelectric strain.", "The remaining notes are on the crystal's structure and ground state.", "Er is calculated as trivalent, with its 4f electrons held in the core, so their moment and levels are left out. Its PAW file is pslibrary's, regenerated with an added f projector that was set by agreement with VASP.", "The gap in r²SCAN is usually too narrow, but the 4f levels that are left out, above all Pr's and Tb's, can really lie inside a wide gap, and make the real one narrower still."], "values": {"static_permittivity": 12.5, "electronic_permittivity": 3.52, "ionic_permittivity": 8.93, "refractive_index": 1.88, "principal_refractive_indices": [1.85, 1.89, 1.89], "birefringence": 0.04, "reflectance_below_the_gap": 0.093, "electronic_polarisability_Å3_per_formula_unit": 13.9, "static_permittivity_tensor": [[14.1, 0, 0], [0, 14.1, 0], [0, 0, 9.23]], "electronic_permittivity_tensor": [[3.57, 0, 0], [0, 3.57, 0], [0, 0, 3.42]], "born_charges_e": [{"site": "Er", "mean": 3.73, "tensor": [[3.87, 0.33, -0.1], [0.33, 3.87, -0.1], [-0.31, -0.31, 3.46]]}, {"site": "Be", "mean": 1.79, "tensor": [[1.68, -0.04, -0.03], [-0.04, 1.68, -0.03], [0.13, 0.13, 2.0]]}, {"site": "Ge", "mean": 3.4, "tensor": [[3.41, 0.1, 0], [-0.1, 3.41, 0], [0, 0, 3.39]]}, {"site": "O1", "mean": -2.14, "tensor": [[-2.13, 0.04, 0], [0.04, -2.13, 0], [0, 0, -2.15]]}, {"site": "O2", "mean": -2.18, "tensor": [[-2.13, -0.21, 0.01], [-0.21, -2.13, 0.01], [0, 0, -2.26]]}, {"site": "O3", "mean": -1.99, "tensor": [[-1.96, -0.19, 0.27], [-0.11, -2.09, 0.19], [0.23, 0.24, -1.91]]}], "infrared_active_frequencies_cm-1": [85, 122, 166, 185, 200, 211, 250, 268, 304, 315, 331, 357, 384, 393, 446, 489, 496, 536, 594, 635, 681, 780, 781, 798, 843, 846, 921, 993], "permittivity_that_each_adds": [0.66, 0.4, 2.06, 0.43, 0.13, 0.35, 2.02, 0.01, 0.37, 0.68, 0.0, 0.3, 0.09, 0.1, 0.0, 0.1, 0.01, 0.0, 0.36, 0.01, 0.16, 0.26, 0.0, 0.18, 0.01, 0.01, 0.18, 0.06], "other_optical_frequencies_cm-1": [87, 100, 104, 153, 181, 261, 273, 287, 306, 319, 342, 356, 472, 476, 489, 631, 643, 649, 759, 795, 864, 866, 911], "highest_polar_longitudinal_frequency_cm-1": 1030}, "structure": {"cell": {"a": 7.332, "c": 4.75}, "sites": [["Er", "4e", 0.1578, 0.6578, 0.4939], ["Be", "4e", 0.3643, 0.8643, 0.0498], ["Ge", "2a", 0, 0, 0], ["O", "2c", 0, 0.5, 0.8104], ["O", "4e", 0.3577, 0.8577, 0.7177], ["O", "8f", 0.0822, 0.1706, 0.78]], "relaxed_in": "r²SCAN", "starting_structure": "a measured one from the Crystallography Open Database"}, "ground_state": {"method": "r²SCAN", "program": "our DFT code", "energy_above_hull_meV_per_atom": 0, "magnetic_order_without_4f_moments": "none"}, "notes_on_the_results": {"notes": ["Of the 8.93 that the ions add to the mean permittivity, 2.06 comes from the vibration at 166 cm⁻¹ (kinetic energy 43% Er, 29% O and 24% Ge) and 2.02 from that at 250 cm⁻¹ (76% O). The lowest vibration that adds 0.1 or more is at 85 cm⁻¹ (83% Er and 12% O), and adds 0.66. The polar vibrations' mean frequency, weighted by what each adds and taken over inverse squares, is 184 cm⁻¹.", "The lowest optical vibration's kinetic energy is 83% Er and 12% O, and the highest one's 52% O and 47% Be."]}, "run_times": {"this_property": ["Our DFT code, r²SCAN DFPT Γ-point phonons, permittivity and Born charges with their ground state (24 atoms, 48 k-points): 7.0 min on 16 vCPUs (Intel Xeon)."]}}